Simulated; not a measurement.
{"formula": "Fe2TiV3(PO4)6", "space_group": "P1", "property": "band gap", "method": {"name": "HSE06, without phonons or spin–orbit coupling", "program": "dft", "known_error": "In our tests on 44 magnetic insulators of 3d metals, HSE06 missed the measured gap, mostly an edge of absorption, by 0.7 eV on average, and was usually too wide."}, "notes": ["The least direct gap is taken within one spin.", "HSE06 can hold up moments and open a false gap in a compound that is really a metal, as many with one d electron or a mixed valence are.", "Coordinates of k are in the reciprocal axes of the conventional cell.", "The remaining notes are on the crystal's structure and ground state.", "r²SCAN+U can choose the wrong magnetic order, or give one to a crystal that really has none.", "With a U, an order of the d orbitals can distort a crystal far more than it really does."], "caution": "The crystal's structure or ground state is in some doubt; see the notes after the results.", "values": {"band_gap_eV": 1.54, "gap_type": "indirect, but nearly direct", "valence_top_at": "zone-boundary point k = (0.5, 0, 0.5)", "conduction_bottom_at": "zone-boundary point k = (0, 0, 0.5)", "least_direct_gap_eV": 1.55, "least_direct_gap_at": "zone-boundary point k = (0.5, 0, 0.5)", "sizes_of_the_largest_moments_within_atomic_spheres_μB": {"Fe": 3.57, "V": 1.52}}, "structure": {"cell": {"a": 8.423, "b": 8.449, "c": 8.529, "alpha": 60.46, "beta": 60.75, "gamma": 60.87}, "sites": [["Fe", "1a", 0, 0, 0], ["Fe", "1a", 0.4984, 0.5009, 0.4985], ["Ti", "1a", 0.8538, 0.8573, 0.8534], ["V", "1a", 0.1444, 0.144, 0.1429], ["V", "1a", 0.3554, 0.3608, 0.3597], ["V", "1a", 0.6403, 0.6399, 0.6392], ["P", "1a", 0.0406, 0.4558, 0.7513], ["P", "1a", 0.2489, 0.9609, 0.5412], ["P", "1a", 0.4537, 0.7503, 0.041], ["P", "1a", 0.5402, 0.2506, 0.9582], ["P", "1a", 0.7494, 0.0417, 0.4535], ["P", "1a", 0.9575, 0.5421, 0.2484], ["O", "1a", 0.006, 0.3842, 0.1761], ["O", "1a", 0.059, 0.2581, 0.9147], ["O", "1a", 0.0842, 0.9415, 0.7359], ["O", "1a", 0.112, 0.5055, 0.3157], ["O", "1a", 0.1796, 0.0094, 0.3815], ["O", "1a", 0.2373, 0.4485, 0.5937], ["O", "1a", 0.256, 0.9121, 0.0677], ["O", "1a", 0.3116, 0.1169, 0.5096], ["O", "1a", 0.3808, 0.1792, 0.0005], ["O", "1a", 0.4076, 0.7641, 0.5526], ["O", "1a", 0.4462, 0.5876, 0.2354], ["O", "1a", 0.4889, 0.6951, 0.882], ["O", "1a", 0.5011, 0.3086, 0.1166], ["O", "1a", 0.5485, 0.4124, 0.7634], ["O", "1a", 0.5903, 0.2374, 0.4433], ["O", "1a", 0.6148, 0.8195, 0.9963], ["O", "1a", 0.6913, 0.883, 0.4845], ["O", "1a", 0.7388, 0.0897, 0.9339], ["O", "1a", 0.7601, 0.5503, 0.4055], ["O", "1a", 0.8159, 0.9905, 0.6169], ["O", "1a", 0.8842, 0.4915, 0.6875], ["O", "1a", 0.9155, 0.0634, 0.2603], ["O", "1a", 0.9413, 0.7407, 0.0857], ["O", "1a", 0.9901, 0.6162, 0.8214]], "relaxed_in": "r²SCAN+U (U = 2.5 eV on Fe, 1.4 eV on Ti and 1 eV on V)", "starting_structure": "a calculated one from the Materials Project"}, "ground_state": {"method": "r²SCAN+U", "program": "dft", "energy_above_hull_meV_per_atom": 18, "band_gap_eV": 0.32, "magnetic_order": "ferromagnetic", "kind_of_order_is_decided_in_this_method": false}, "notes_on_the_results": {"notes": ["Both edges belong to the majority spin.", "The remaining notes are on the crystal's structure and ground state.", "The crystal's relaxation began in space group R3 with 36 atoms in the primitive cell, and didn't keep that symmetry.", "The magnetic order is undecided, since the lowest states are too close to rank with confidence."]}, "run_times": {"this_property": ["HSE06 single point with band energies (36 atoms, 3×3×3 k-mesh, bands at 9 k-points, spin-polarised): 3.1 min on 32 vCPUs (AMD EPYC)."]}}